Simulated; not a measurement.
{"formula": "ZnSnAs1.792P0.208", "space_group": "I-42d", "property": "random alloy", "of": {"alloy": "ZnSn(As1-xPx)2", "x": 0.104}, "method": {"name": "r²SCAN+rVV10 on a special quasirandom cell of 96 atoms, at 0 K and without the entropy of mixing; the gap is HSE06's without spin–orbit coupling, self-consistent on one k-point, plus what a dense mesh adds in the end members, and with degenerate band edges averaged", "program": "The DFT code, and icet 4.0 for the arrangement", "known_error": "In our tests on 14 alloys of tetrahedral semiconductors, the gap (with spin–orbit coupling, where that was calculated) was on average 0.2 eV narrower than the measured one (mostly at low temperature); outside the nitrides the bowing was on average 0.1 eV off, and usually too small; and six alloys' interaction parameters lay on average 0.03 eV from those fitted to phase diagrams, usually above."}, "notes": ["The distances are means over each shared site's 4 nearest atoms."], "structure": {"cell": {"a": 5.816, "c": 11.672}, "sites": [["Zn", "4a", 0, 0, 0], ["Sn", "4b", 0, 0, 0.5], [{"As": 0.896, "P": 0.104}, "8d", 0.2262, 0.25, 0.125]], "relaxed_in": "r²SCAN+rVV10", "starting_structure": "one between the relaxed ZnSnAs2 and ZnSnP2, both begun in the structure of ZnSnAs2, which is a measured one from the Crystallography Open Database"}, "values": {"band_gap_eV": 0.86, "band_gap_with_spin_orbit_eV": 0.77, "gap_type": "direct", "valence_top_at": "Γ", "conduction_bottom_at": "Γ", "bowing_at_this_x_eV": 0.08, "end_members_gaps_in_this_structure_eV": {"ZnSnAs2": 0.76, "ZnSnP2": 1.73}, "mixing_energy_meV_per_atom": 1.4, "interaction_parameter_eV_per_shared_site": 0.03, "formation_energy_eV_per_atom": -0.249, "density_g_per_cm3": 5.46, "volume_Å3_per_atom": 24.68, "volume_above_vegards_law_percent": 0.0, "mean_nearest_neighbour_distances_Å": {"Zn–As": 2.45, "Zn–P": 2.37, "Sn–As": 2.61, "Sn–P": 2.54}}, "ground_state": {"method": "r²SCAN+rVV10", "program": "dft", "energy_above_hull_meV_per_atom": 1}, "notes_on_the_results": {"notes": ["The gap with spin–orbit coupling is HSE06's, less the 0.09 eV that the coupling takes from r²SCAN+rVV10's gap in this cell.", "The structure is the supercell's average, in ZnSnAs2's symmetry, and the atoms lie up to 0.12 Å from its sites. A learned potential took the relaxation's first steps, and DFT finished it.", "The formation energy is relative to hcp Zn, grey Sn, grey As and black P (measured enthalpies usually start from red P or else from white P, which lies higher)."]}, "run_times": {"this_property": ["r²SCAN+rVV10 single point, 6 runs (8 atoms): from 6 s (75 k-points) to 12 s (75 k-points, spin-polarised) on 4 vCPUs (AMD EPYC), summing to 54 s.", "r²SCAN+rVV10 relaxation (8 atoms, 5×5×5 k-mesh, 5 steps): 11 s on 4 vCPUs (AMD EPYC).", "r²SCAN+rVV10 single point with band energies, 2 runs (8 atoms, 147 k-points): 7 s (bands at 3 k-points) and 15 s (bands at 70 k-points) on 4 vCPUs (AMD EPYC).", "r²SCAN+rVV10+SOC single point with band energies, 2 runs (8 atoms, 75 k-points): 11 s (bands at 8 k-points) and 13 s (with a search for the band edges over many further k-points) on 16 vCPUs (AMD EPYC).", "The learned potential PET-MAD, first guess at the structure, which DFT may not use (8 atoms): 8 s on 4 vCPUs (AMD EPYC).", "r²SCAN+rVV10 single point, 4 runs (8 atoms): from 10 s (200 k-points) to 14 s (96 k-points) on 4 vCPUs (AMD EPYC), summing to 47 s.", "r²SCAN+rVV10 relaxation (8 atoms, 75 k-points, 5 steps): 13 s on 4 vCPUs (AMD EPYC).", "r²SCAN+rVV10 relaxation (96 atoms, 2×2×2 k-mesh, 5 steps): 2.3 min on 16 vCPUs (AMD EPYC).", "r²SCAN+rVV10 single point with band energies, 4 runs (8 atoms): from 4 s (75 k-points, bands at 16 k-points) to 11 s (75 k-points, bands at 38 k-points) on 4 vCPUs (AMD EPYC), summing to 33 s.", "r²SCAN+rVV10 single point with band energies (96 atoms, 1 k-point, bands at 1 k-point): 32 s on 16 vCPUs (AMD EPYC).", "The learned potential PET-MAD, relaxations of the shaken end members, with the choice of their supercell (96 atoms): 95 s on 4 vCPUs (AMD EPYC).", "HSE06 single point with band energies, 4 runs (8 atoms, bands at 5 k-points): from 16 s to 23 s (both of those: 75 k-points) on 16 vCPUs (AMD EPYC), summing to 77 s.", "icet and the learned potential PET-MAD, search for a special quasirandom structure, and its relaxation to start DFT from (96 atoms): 38 s on 4 vCPUs (AMD EPYC).", "r²SCAN+rVV10+SOC single point with band energies, 2 runs (8 atoms, 12 k-points, bands at 5 k-points): 18 to 24 s each on 4 vCPUs (AMD EPYC).", "r²SCAN+rVV10+SOC single point with band energies (96 atoms, 1 k-point, bands at 1 k-point): 1.8 min on 16 vCPUs (AMD EPYC).", "HSE06 single point with unfolded bands (96 atoms, 1 k-point, bands at 1 k-point): 16 min on 32 vCPUs (AMD EPYC).", "Together these used 11 vCPU-hours.", "Of these, the runs added for a random alloy's supercell (methods run: r²SCAN+rVV10, a learned potential, HSE06, r²SCAN+rVV10+SOC) used 11 vCPU-hours.", "A calculation may also rest on runs that weren't added for it.", "Its runs, timed or not, include those on its pure end members."]}}